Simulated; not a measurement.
{"formula": "Ru2AlSn", "space_group": "Fm-3m", "property": "Mössbauer parameters", "of": {"nucleus": "119Sn"}, "method": {"name": "r²SCAN", "program": "dft", "known_error": "In our tests its isomer shifts missed 27 measured ones by 0.12 mm/s on average, and its splittings were typically a quarter off, and too large for tin(II)."}, "notes": ["The parameters are for atoms at rest. Velocities are for the γ ray of 23.87 keV.", "The isomer shift is against CaSnO₃ or SnO₂, from the density at the nucleus by a straight line that is fitted to the measured shifts of 27 sites. How well it ranks similar crystals hasn't been tested.", "The values leave out spin–orbit coupling."], "structure": {"cell": {"a": 6.186}, "sites": [["Ru", "8c", 0.25, 0.25, 0.25], ["Al", "4a", 0, 0, 0], ["Sn", "4b", 0.5, 0.5, 0.5]], "relaxed_in": "r²SCAN", "starting_structure": "a calculated one from the Alexandria database"}, "values": {"sites": {"Sn": {"isomer_shift_mm_per_s": 1.07, "quadrupole_splitting_mm_per_s": 0}}}, "ground_state": {"method": "r²SCAN", "program": "dft", "energy_above_hull_meV_per_atom": 4, "magnetic_order": "none"}, "notes_on_the_results": {"notes": ["By Löwdin's projections, Sn's valence shell holds 1.07 s and 2.58 p electrons. These counts move charge from anions to cations, so they compare only between sites with like neighbours, and to about 0.03 electron. In a few test crystals an s electron was worth about +3.6 mm/s of shift, and a p electron −0.4."]}, "run_times": {"this_property": ["r²SCAN single point with electric field gradients, 2 runs (4 atoms): 11 s (19×19×19 k-mesh) and 21 s (26×26×26 k-mesh) on 4 vCPUs (AMD EPYC).", "r²SCAN single point (4 atoms, 15×15×15 k-mesh): 6 s on 4 vCPUs (AMD EPYC).", "Together these used 2.5 vCPU-minutes."]}}